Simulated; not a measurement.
{"material": "amorphous SiO₂/largely crystalline HfO₂ with an oxide layer of 50% P and 50% Yb, at 3.6×10¹⁴ cations/cm²", "family": "thinner and thicker dipole layers between amorphous silica and largely crystalline hafnia", "design": {"dopant": "P", "codopant": "Yb", "share": 50, "cations": 4}, "added_cations_1e14_per_cm2": {"P": 1.81, "Yb": 1.81}, "method": "Learned potentials made this structure. NEP89 quenched the two films, and PET-MAD relaxed them, and then, with every mass set to 25 u, melted the middle of the stack at 5000 K, held it at 3200 K for 4.5 ps, cooled it to 1400 K in 9 ps and then to 100 K, and relaxed it. r²SCAN in VASP at 420 eV (PAW, Γ point, dipole correction) then relaxed it for up to 12 steps, towards 0.12 eV/Å. Atoms tagged 0 stayed where the potentials put them, and those tagged 2 moved as one body. A threshold shift is the vacuum step of a blank, which is the same stack with a layer of HfO₂, less this stack's. The learned potential is poor for open 4f shells, so it melted Lu in place of Yb, and only the DFT relaxation tells the two apart. There Yb is trivalent, with its 4f electrons held in the core, so their levels are left out of the gap. In trials with P alone, at eight cations a cell, no chain of bonds joined the silica to the hafnia in 3 of 16 cells. The shift of such a cell is that of two separate faces with the oxide between them, and not of a bonded gate stack. Our DFT code has no PAW file of Eu, Gd or Yb with 4f in the core, so VASP calculated these cells. The undoped ones are our DFT code's. The blank's layer has as many cations as this one. What HSE06 adds to the blank is taken from a blank with eight. No cell was tested for whether bonds still join the silica to the hafnia.", "check_against_measurements": "At this dose the method failed its check. With La, Al and Y, mean shifts from the blank were 0.165 V off, where predicting no shift gives 0.166, though the three came out in the measured order. From the stack with no layer, which wasn't the check's zero, they were 0.05 V off. The measured values were interpolated or scaled from other doses, and the other elements and quantities are unchecked at this one. No measured shift was compared for P. No measured shift was compared for Yb.", "limits": "There is no silicon channel, gate metal or fixed charge, and the layer was put at the interface by hand. The potentials have no explicit long-range electrostatics. PET-MAD's energies favour large dipoles more than r²SCAN's do, so it probably exaggerates differences between layers. The slab's free faces can set its gap. The melt's height is fixed by an assumed volume for each oxide, which the added thickness mostly repeats.", "note": "This is one small glass. Its step scatters from glass to glass by 0.6 to 1.2 V, depending on the layer, so only the mean of many is a prediction. A state's shares are of its weight inside VASP's PAW spheres, and another division would give other shares.", "zero_of_the_shifts": "The blank only adds HfO₂ to HfO₂, which should shift nothing, yet its vacuum step lies 0.21 ± 0.05 V from that of the stack with no layer, for an unknown cause. So the zero of these shifts is unsure by about that much, and those from the blank were mostly more negative than the measured ones. This layer's mean shift is negative from the blank and positive from the stack with no layer, so the calculation doesn't show which way it moves a threshold.", "threshold_shift_of_all_cells_V": {"mean": -0.205, "standard_error": 0.078, "cells": 126, "mean_from_the_stack_with_no_layer": 0.014}, "r2SCAN": {"vacuum_step_hafnia_less_silica_eV": 0.141, "slab_gap_eV": 3.71, "highest_filled_state_shares": {"O": 0.86, "Si": 0.0, "Hf": 0.07, "P": 0.0, "Yb": 0.07}, "lowest_empty_state_shares": {"O": 0.53, "Si": 0.47, "Hf": 0.0, "P": 0.0, "Yb": 0.0}, "threshold_shift_V": -1.778, "largest_force_left_eV_per_angstrom": 0.386, "dopants": {"P": {"effective_coordination_number": 3.81, "oxygen_bond_angstrom": 1.536, "share_of_its_oxygens_on_Si": 0.5, "share_of_its_oxygens_on_Hf": 0.25}, "Yb": {"effective_coordination_number": 4.4, "oxygen_bond_angstrom": 2.109, "share_of_its_oxygens_on_Si": 0.44, "share_of_its_oxygens_on_Hf": 0.56}}, "Si_O_Si_bridges": 43, "oxygens_on_one_Si": 9, "O_O_bonds": 0}, "HSE06_on_that_structure": {"slab_gap_eV": 4.688}, "structure_from_the_learned_potentials": {"cell_angstrom": [10.5, 10.5, 28.0], "elements": "O O Si O Si O Si O O O O Si O Si O O Si O O O O O O Si O O O O Si O O O Si Si Si O O Si O O Si O Si O O Si Si O O Si O Si Si O Si Si O O O O O O O O O O O Si O O Si Si O O Hf Hf O O O Hf Hf O O O O Hf Hf O Hf O Hf Hf O O O O O O O Hf Hf O O O O O O O O O Hf Hf O O O Hf Hf O O Hf O Hf O O O O Hf O Hf Hf O Hf Hf O O O O O Hf O Hf O O O P O Yb O O O O O O Yb P O", "tags": "000011001110110101010000001100001000010110110011101011110100011001001010111221221112122122212111212211112111122112121222212221112221122212121221111111111111", "positions_angstrom": [[2.664, 7.051, 7.415], [5.564, 3.476, 7.886], [6.219, 0.589, 6.916], [2.446, 10.055, 8.826], [5.446, 3.403, 11.251], [7.252, 1.177, 13.719], [6.163, 3.412, 6.386], [1.375, 8.033, 5.382], [8.889, 10.188, 12.166], [7.169, 6.91, 10.139], [0.093, 6.932, 11.981], [8.824, 4.387, 7.204], [5.887, 4.922, 11.04], [5.883, 2.03, 14.065], [7.292, 1.156, 8.028], [1.59, 5.389, 10.504], [5.41, 6.345, 5.892], [4.437, 6.832, 9.87], [6.736, 7.254, 5.583], [10.336, 9.979, 9.934], [0.376, 8.959, 7.634], [8.032, 5.595, 7.884], [9.531, 3.603, 8.444], [0.558, 3.048, 8.466], [3.46, 4.846, 8.465], [6.916, 9.828, 6.182], [3.864, 3.494, 10.507], [8.807, 1.659, 10.244], [0.179, 8.973, 6.035], [4.008, 6.889, 5.198], [3.392, 2.081, 8.486], [5.607, 4.732, 5.568], [2.045, 3.903, 10.921], [7.649, 8.38, 6.374], [3.836, 6.4, 8.342], [9.908, 4.815, 6.063], [5.872, 1.86, 5.919], [9.005, 0.047, 10.629], [5.21, 6.528, 7.491], [1.46, 7.909, 9.849], [0.884, 3.164, 13.735], [7.77, 8.082, 7.984], [5.767, 6.543, 10.836], [9.74, 6.667, 9.486], [9.162, 8.438, 5.736], [3.307, 0.58, 7.864], [8.224, 6.833, 8.917], [1.966, 3.458, 12.451], [10.24, 4.233, 13.682], [0.934, 4.253, 5.958], [1.717, 3.129, 15.142], [4.21, 3.451, 8.75], [7.317, 1.313, 9.631], [4.656, 1.031, 14.214], [1.032, 9.262, 9.076], [8.072, 10.313, 13.543], [0.987, 2.714, 5.336], [6.15, 2.324, 10.229], [1.383, 4.032, 7.487], [1.86, 5.415, 5.324], [4.829, 0.07, 7.612], [1.239, 2.922, 9.927], [7.436, 10.24, 10.116], [2.594, 0.757, 6.409], [7.766, 3.491, 6.404], [5.521, 2.943, 12.729], [0.278, 0.039, 5.529], [2.464, 6.873, 5.795], [5.76, 7.255, 12.347], [0.528, 1.597, 7.718], [0.553, 6.729, 10.51], [1.073, 1.298, 6.188], [4.856, 5.237, 17.086], [1.972, 1.617, 17.295], [8.775, 5.257, 18.591], [2.474, 8.693, 22.381], [1.004, 8.696, 20.988], [2.002, 8.806, 17.166], [8.974, 8.704, 20.78], [2.476, 1.691, 22.38], [8.638, 8.691, 18.667], [10.063, 10.47, 19.159], [7.651, 3.534, 18.77], [1.328, 10.444, 22.802], [0.931, 9.711, 13.051], [2.475, 5.189, 22.378], [10.392, 3.442, 21.265], [10.077, 6.981, 19.082], [7.728, 5.195, 22.365], [3.773, 6.942, 22.751], [5.138, 6.944, 21.275], [3.452, 1.666, 18.709], [3.772, 10.442, 22.756], [7.535, 10.42, 19.001], [7.407, 5.264, 16.946], [7.104, 1.64, 17.226], [8.975, 1.694, 20.783], [9.372, 10.304, 14.557], [1.007, 5.192, 20.982], [5.136, 10.443, 21.278], [3.694, 5.198, 18.696], [6.053, 3.102, 15.246], [4.849, 10.472, 19.174], [2.367, 3.684, 18.469], [3.72, 8.697, 20.795], [7.544, 6.943, 18.757], [10.318, 5.139, 17.194], [10.155, 3.388, 19.124], [4.494, 1.342, 17.019], [6.25, 8.695, 20.982], [5.139, 3.442, 21.275], [0.707, 3.311, 17.36], [9.96, 1.696, 17.157], [6.252, 1.692, 20.988], [2.389, 6.699, 18.402], [10.393, 6.944, 21.264], [3.413, 8.624, 18.631], [9.025, 6.947, 22.733], [6.582, 10.441, 22.8], [7.727, 8.695, 22.367], [8.978, 5.196, 20.78], [6.127, 7.019, 17.206], [1.328, 3.444, 22.802], [9.023, 10.446, 22.743], [3.724, 1.69, 20.794], [2.327, 10.41, 19.01], [0.8, 10.415, 17.549], [0.703, 6.88, 15.304], [7.73, 1.692, 22.371], [10.39, 10.446, 21.268], [3.772, 3.439, 22.751], [6.07, 10.408, 17.558], [8.61, 1.702, 18.672], [6.252, 5.195, 20.981], [6.583, 3.447, 22.796], [1.33, 6.941, 22.796], [4.889, 6.964, 19.1], [9.023, 3.445, 22.736], [0.738, 7.164, 17.18], [3.724, 5.19, 20.795], [6.242, 3.592, 17.188], [1.006, 1.695, 20.986], [6.584, 6.945, 22.795], [4.771, 8.717, 17.185], [6.666, 7.508, 13.676], [0.31, 1.623, 13.506], [3.033, 1.387, 15.411], [4.902, 3.359, 19.022], [1.184, 0.185, 15.363], [5.918, 7.199, 14.947], [7.944, 6.736, 13.53], [7.258, 8.788, 17.054], [9.976, 8.796, 17.173], [9.996, 6.271, 13.796], [0.364, 0.116, 14.046], [7.011, 9.062, 13.663]]}, "structure_after_r2SCAN": {"cell_angstrom": [10.5, 10.5, 28.0], "elements": "O O Si O Si O Si O O O O Si O Si O O Si O O O O O O Si O O O O Si O O O Si Si Si O O Si O O Si O Si O O Si Si O O Si O Si Si O Si Si O O O O O O O O O O O Si O O Si Si O O Hf Hf O O O Hf Hf O O O O Hf Hf O Hf O Hf Hf O O O O O O O Hf Hf O O O O O O O O O Hf Hf O O O Hf Hf O O Hf O Hf O O O O Hf O Hf Hf O Hf Hf O O O O O Hf O Hf O O O P O Yb O O O O O O Yb P O", "tags": "000011001110110101010000001100001000010110110011101011110100011001001010111221221112122122212111212211112111122112121222212221112221122212121221111111111111", "positions_angstrom": [[2.664, 7.051, 7.415], [5.564, 3.476, 7.886], [6.219, 0.589, 6.916], [2.446, 10.055, 8.826], [5.459, 3.39, 11.209], [7.207, 1.029, 13.662], [6.163, 3.412, 6.386], [1.375, 8.033, 5.382], [8.813, 9.998, 12.106], [7.166, 6.909, 10.125], [0.04, 6.807, 11.968], [8.824, 4.387, 7.204], [5.887, 4.899, 10.93], [5.852, 1.922, 13.954], [7.292, 1.156, 8.028], [1.615, 5.37, 10.493], [5.41, 6.345, 5.892], [4.422, 6.844, 9.854], [6.736, 7.254, 5.583], [10.323, 9.971, 9.912], [0.376, 8.959, 7.634], [8.032, 5.595, 7.884], [9.531, 3.603, 8.444], [0.558, 3.048, 8.466], [3.46, 4.846, 8.465], [6.916, 9.828, 6.182], [3.852, 3.486, 10.508], [8.765, 1.613, 10.298], [0.179, 8.973, 6.035], [4.008, 6.889, 5.198], [3.392, 2.081, 8.486], [5.607, 4.732, 5.568], [2.053, 3.88, 10.918], [7.649, 8.38, 6.374], [3.836, 6.4, 8.342], [9.908, 4.815, 6.063], [5.872, 1.86, 5.919], [8.969, -0.019, 10.61], [5.21, 6.528, 7.491], [1.448, 7.896, 9.864], [0.85, 3.006, 13.652], [7.77, 8.082, 7.984], [5.756, 6.528, 10.798], [9.75, 6.661, 9.458], [9.162, 8.438, 5.736], [3.307, 0.58, 7.864], [8.229, 6.831, 8.916], [1.963, 3.393, 12.43], [10.124, 3.987, 13.567], [0.934, 4.253, 5.958], [1.656, 2.968, 15.069], [4.21, 3.451, 8.75], [7.294, 1.278, 9.632], [4.556, 0.996, 13.931], [1.034, 9.25, 9.083], [8.039, 10.169, 13.502], [0.987, 2.714, 5.336], [6.107, 2.285, 10.18], [1.383, 4.032, 7.487], [1.86, 5.415, 5.324], [4.829, 0.07, 7.612], [1.24, 2.912, 9.917], [7.408, 10.189, 10.055], [2.594, 0.757, 6.409], [7.766, 3.491, 6.404], [5.648, 2.962, 12.682], [0.278, 0.039, 5.529], [2.464, 6.873, 5.795], [5.703, 7.204, 12.31], [0.528, 1.597, 7.718], [0.55, 6.691, 10.507], [1.073, 1.298, 6.188], [4.892, 5.044, 16.98], [1.967, 1.419, 17.164], [8.799, 5.06, 18.443], [2.471, 8.487, 22.213], [1.001, 8.49, 20.82], [2.011, 8.607, 17.028], [8.972, 8.498, 20.612], [2.473, 1.485, 22.212], [8.653, 8.491, 18.516], [10.068, 10.265, 19.0], [7.676, 3.337, 18.639], [1.326, 10.238, 22.634], [0.87, 9.541, 12.895], [2.472, 4.983, 22.21], [10.389, 3.236, 21.097], [10.09, 6.778, 18.92], [7.726, 4.988, 22.197], [3.77, 6.736, 22.583], [5.135, 6.737, 21.107], [3.463, 1.444, 18.553], [3.769, 10.236, 22.588], [7.55, 10.213, 18.854], [7.434, 5.074, 16.82], [7.094, 1.449, 17.114], [8.972, 1.487, 20.615], [9.376, 10.19, 14.466], [1.004, 4.986, 20.814], [5.133, 10.237, 21.11], [3.688, 4.997, 18.551], [5.97, 2.909, 15.199], [4.848, 10.276, 19.027], [2.384, 3.49, 18.287], [3.718, 8.491, 20.627], [7.563, 6.744, 18.629], [10.332, 4.934, 17.047], [10.164, 3.181, 18.973], [4.478, 1.059, 16.855], [6.248, 8.488, 20.814], [5.136, 3.236, 21.107], [0.704, 3.11, 17.23], [9.966, 1.491, 17.014], [6.25, 1.485, 20.82], [2.411, 6.496, 18.233], [10.391, 6.737, 21.096], [3.423, 8.428, 18.482], [9.023, 6.74, 22.565], [6.579, 10.235, 22.632], [7.725, 8.488, 22.199], [8.976, 4.989, 20.612], [6.134, 6.816, 17.119], [1.325, 3.237, 22.634], [9.021, 10.24, 22.576], [3.722, 1.484, 20.626], [2.332, 10.209, 18.854], [0.814, 10.209, 17.408], [0.721, 6.68, 15.18], [7.727, 1.486, 22.203], [10.387, 10.24, 21.1], [3.77, 3.233, 22.583], [6.09, 10.197, 17.431], [8.619, 1.495, 18.525], [6.25, 4.988, 20.813], [6.58, 3.241, 22.628], [1.328, 6.734, 22.628], [4.892, 6.761, 18.957], [9.02, 3.239, 22.568], [0.757, 6.967, 17.054], [3.722, 4.983, 20.627], [6.261, 3.419, 17.119], [1.004, 1.488, 20.818], [6.581, 6.739, 22.627], [4.793, 8.516, 17.067], [6.621, 7.385, 13.63], [0.379, 1.44, 13.371], [3.026, 1.217, 15.284], [4.907, 3.144, 18.859], [1.203, -0.016, 15.213], [5.891, 7.028, 14.884], [7.884, 6.615, 13.402], [7.273, 8.58, 16.927], [9.996, 8.593, 17.027], [9.918, 6.043, 13.767], [0.361, -0.061, 13.918], [6.981, 8.929, 13.679]]}, "run_times": ["melt and quench of 2 cells with the learned potential PET-MAD, 64 runs (156 atoms): 1,892 to 5,159 s each on 4 vCPUs (AMD EPYC, Intel Xeon).", "r²SCAN relaxation in VASP, 128 runs (156 atoms): 728 to 9,802 s each on 16 vCPUs (AMD EPYC, Intel Xeon).", "HSE06 single point in VASP, 4 runs (156 atoms): 1,035 to 1,265 s each on 16 vCPUs (AMD EPYC, Intel Xeon)."]}